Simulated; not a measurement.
{"formula": "TaRhSn", "space_group": "F-43m", "property": "Seebeck coefficient against doping and temperature", "of": {"carriers": "holes"}, "method": {"name": "Boltzmann equation at a constant relaxation time, on r²SCAN's bands with spin–orbit coupling", "program": "The DFT code and BoltzTraP2 26.3.1", "known_error": "In our only tests with gaps over 1 eV in r²SCAN, on three oxides and TiCoSb, whose gaps reach 2.2 eV, it fell short of all 14 measured coefficients, typically by a third."}, "notes": ["BoltzTraP2 interpolated the bands from 143 k-points that symmetry leaves distinct, and misses further points near the edges by about 2 meV.", "In an intermetallic compound of a transition metal, HSE06 can make the gap far too wide.", "Each mass is that of one parabolic band with as many holes and the same conductivity or Seebeck coefficient. Those are of the holes alone, and count the undoped crystal's own among them.", "While one sign of carrier conducts, the coefficient depends on how the relaxation time changes with energy, and not on its length. The second set of values has scattering in proportion to the density of states, which in doped crystals missed measurements by more, nearly always falling short, and sometimes had the wrong sign.", "Doping only moves the Fermi level in the static crystal's bands, which is crude at 10²¹ per cm³. Phonon drag and polarons are left out, and whether the crystal can be so doped or so heated isn't calculated.", "The remaining notes are on the crystal's structure and ground state.", "In an intermetallic compound, boride, carbide or silicide of a transition metal, the gap in r²SCAN can be too wide as well as too narrow.", "With spin–orbit coupling a gap in r²SCAN is usually too narrow, so it needn't be nearer the real one than the gap without."], "caution": "Some of these results are doubtful; see the notes after them.", "values": {"net_doping_per_cm3": [1e+18, 1e+19, 1e+20, 1e+21], "seebeck_coefficient_microvolt_per_K": {"300 K": [639, 444, 267, 142], "600 K": [803, 605, 410, 232], "900 K": [621, 668, 474, 282]}, "seebeck_coefficient_with_scattering_by_density_of_states_microvolt_per_K": {"300 K": [472, 280, 126, 50], "600 K": [646, 449, 261, 120], "900 K": [-289, 514, 353, 182]}, "conductivity_over_relaxation_time_1e18_per_ohm_m_s": {"300 K": [0.022, 0.22, 2.1, 20], "600 K": [0.02, 0.2, 2.0, 20], "900 K": [0.023, 0.19, 1.9, 18]}, "undoped_seebeck_coefficient_microvolt_per_K": {"600 K": -545, "900 K": -308}, "undoped_seebeck_coefficient_with_scattering_by_density_of_states_microvolt_per_K": {"600 K": -930, "900 K": -625}, "undoped_conductivity_over_relaxation_time_1e18_per_ohm_m_s": {"600 K": 0.00024, "900 K": 0.018}, "undoped_carriers_of_each_sign_per_cm3": {"600 K": 2600000000000000.0, "900 K": 2.5e+17}, "fermi_level_below_the_valence_band_top_eV": {"300 K": [-0.1, -0.04, 0.02, 0.12], "600 K": [-0.3, -0.18, -0.06, 0.08], "900 K": [-0.53, -0.35, -0.17, 0.02]}, "conductivity_mass_in_electron_masses": {"300 K": [1.3, 1.3, 1.3, 1.4], "600 K": [1.4, 1.4, 1.4, 1.4], "900 K": [1.5, 1.5, 1.5, 1.5]}, "seebeck_mass_in_electron_masses": {"300 K": [3.1, 3.1, 3.6, 5.7], "600 K": [5.5, 5.5, 5.6, 6.3], "900 K": [6.1, 6.1, 6.2, 6.3]}, "highest_power_factor_over_relaxation_time_1e10_W_per_m_K2_s": {"300 K": 41, "600 K": 110, "900 K": 140}, "doping_at_that_power_factor_per_cm3": {"300 K": 1e+21, "600 K": 1e+21, "900 K": 1e+21}, "seebeck_coefficient_at_that_power_factor_microvolt_per_K": {"300 K": 142, "600 K": 232, "900 K": 282}, "gap_of_these_bands_eV": 1.12}, "structure": {"cell": {"a": 6.155}, "sites": [["Ta", "4a", 0, 0, 0], ["Rh", "4c", 0.25, 0.25, 0.25], ["Sn", "4b", 0.5, 0.5, 0.5]], "relaxed_in": "r²SCAN", "starting_structure": "a calculated one from the Materials Project"}, "ground_state": {"method": "r²SCAN", "program": "dft", "energy_above_hull_meV_per_atom": 0, "magnetic_order": "none"}, "notes_on_the_results": {"notes": ["The undoped crystal's own electrons and holes change the coefficient by 10 μV/K or more up to 10¹⁸ per cm³ at 900 K, and the second set's often at heavier doping and lower temperature too. Those values hang on the gap, and on giving electrons and holes the same relaxation time. HSE06 gives these bands a gap of 1.45 eV.", "The bands have a gap of 1.12 eV, against a gap of 1.22 eV without spin–orbit coupling.", "Within 0.3 eV of their top, the valence bands have maxima at Γ (one valley), at a point near k = (0.04, 0.04, 0.04) (one valley, in one spin–orbit branch, 0.06 eV lower), at Γ (one valley, 0.08 eV lower), at a point near k = (0.42, 0.42, 0.42) (8 valleys, in one spin–orbit branch, 0.11 eV lower) and further off at other points. Here k is in the reciprocal axes of the conventional cell. Valleys with a barrier of under 15 meV between them count as one. Where the coupling parts the spins, a valley that is named for a point may lie beside it.", "The undoped values hang on the gap, and the coefficient above all on the assumption that electrons and holes have the same relaxation time. At 600 K they hold only for a perfect crystal, since a real one's defects can outnumber so few carriers. At 600 K the coefficient can be tens of μV/K off, since the sums count no state over 18 kT from the Fermi level. At 300 K the gap is too wide for the sums to give them.", "The highest power factor is sought among the dopings of 10¹⁷ to 10²¹ per cm³ that give the coefficient the carriers' own sign, and leave the Fermi level within 0.5 eV of the gap. At 300, 600 and 900 K it is still rising at one of those limits."]}, "run_times": {"this_property": ["r²SCAN+SOC single point with band energies, 3 runs (3 atoms, 6×6×6 k-mesh): from 7 s (bands at 35 k-points) to 12 s (bands at 39 k-points) on 4 vCPUs (Intel Xeon), summing to 31 s.", "BoltzTraP2, band interpolation and Boltzmann transport (3 atoms, 12 bands, 143 irreducible k-points): 11 s on 4 vCPUs (AMD EPYC).", "BoltzTraP2, band interpolation and search for valleys (3 atoms, 12 bands, 143 irreducible k-points): 4 s on 4 vCPUs (AMD EPYC).", "Together these used 3.1 vCPU-minutes."]}}